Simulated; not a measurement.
{"formula": "La4B4Br5", "space_group": "C2/m", "property": "electric field gradients and quadrupole couplings", "method": {"name": "r²SCAN+rVV10", "program": "dft", "known_error": "In our tests on 74 crystals, 83 quadrupole couplings of various elements lay typically 10% from the measured ones, and within 25% four times in five, though small ones can be far off."}, "notes": ["The gradients are for atoms at rest. Vzz is the tensor's principal value of largest size. A coupling is the size of eQVzz/h, for the isotope's tabulated quadrupole moment Q (Stone, IAEA, INDC(NDS)-0833, 2021). A site's number counts its element's sites in the structure's order."], "caution": "Some of these results are doubtful; see the notes after them.", "structure": {"cell": {"a": 18.247, "b": 4.296, "c": 19.122, "beta": 117.77}, "sites": [["La", "4i", 0.1157, 0, 0.3014], ["La", "4i", 0.1581, 0, 0.583], ["La", "4i", 0.3411, 0, 0.2248], ["La", "4i", 0.3722, 0, 0.8768], ["B", "4i", 0.1918, 0, 0.2136], ["B", "4i", 0.2734, 0, 0.3256], ["B", "8j", 0.233, 0.3154, 0.2702], ["Br", "2a", 0, 0, 0], ["Br", "2d", 0, 0.5, 0.5], ["Br", "4i", 0.0401, 0, 0.6666], ["Br", "4i", 0.22, 0, 0.9061], ["Br", "4i", 0.3332, 0, 0.5666], ["Br", "4i", 0.4955, 0, 0.1832]], "relaxed_in": "r²SCAN+rVV10", "starting_structure": "a measured one from the Crystallography Open Database"}, "values": {"sites": {"La1": {"Vzz_1e21_V_per_m2": -13.5, "asymmetry": 0.27, "isotope": "139La", "quadrupole_coupling_size_MHz": 67.5, "highest_NQR_line_MHz": 14.4}, "La2": {"Vzz_1e21_V_per_m2": 15.4, "asymmetry": 0.23, "isotope": "139La", "quadrupole_coupling_size_MHz": 76.7, "highest_NQR_line_MHz": 16.3}, "La3": {"Vzz_1e21_V_per_m2": -8.75, "asymmetry": 0.36, "isotope": "139La", "quadrupole_coupling_size_MHz": 43.6, "highest_NQR_line_MHz": 9.22}, "La4": {"Vzz_1e21_V_per_m2": 12.5, "asymmetry": 0.16, "isotope": "139La", "quadrupole_coupling_size_MHz": 62.2, "highest_NQR_line_MHz": 13.3}, "B1": {"Vzz_1e21_V_per_m2": -0.79, "asymmetry": 0.89, "isotope": "11B", "quadrupole_coupling_size_MHz": 0.773, "highest_NQR_line_MHz": 0.435}, "B2": {"Vzz_1e21_V_per_m2": -0.96, "asymmetry": 0.47, "isotope": "11B", "quadrupole_coupling_size_MHz": 0.939, "highest_NQR_line_MHz": 0.486}, "B3": {"Vzz_1e21_V_per_m2": 1.59, "asymmetry": 0.87, "isotope": "11B", "quadrupole_coupling_size_MHz": 1.56, "highest_NQR_line_MHz": 0.873}, "Br1": {"Vzz_1e21_V_per_m2": -8.63, "asymmetry": 0.32, "Vzz_axis": "at 83° to its shortest bond (to La)", "isotope": "79Br", "quadrupole_coupling_size_MHz": 64.4, "highest_NQR_line_MHz": 32.8}, "Br2": {"Vzz_1e21_V_per_m2": -16.1, "asymmetry": 0.11, "Vzz_axis": "along c", "isotope": "79Br", "quadrupole_coupling_size_MHz": 120, "highest_NQR_line_MHz": 60.1}, "Br3": {"Vzz_1e21_V_per_m2": 4.12, "asymmetry": 0.21, "Vzz_axis": "along a", "isotope": "79Br", "quadrupole_coupling_size_MHz": 30.8, "highest_NQR_line_MHz": 15.5}, "Br4": {"Vzz_1e21_V_per_m2": -1.99, "asymmetry": 0.41, "Vzz_axis": "at 21° to its shortest bond (to La)", "isotope": "79Br", "quadrupole_coupling_size_MHz": 14.9, "highest_NQR_line_MHz": 7.64}, "Br5": {"Vzz_1e21_V_per_m2": -6.44, "asymmetry": 0.32, "Vzz_axis": "at 76° to its shortest bond (to La)", "isotope": "79Br", "quadrupole_coupling_size_MHz": 48.1, "highest_NQR_line_MHz": 24.4}, "Br6": {"Vzz_1e21_V_per_m2": 2.48, "asymmetry": 0.47, "Vzz_axis": "along a", "isotope": "79Br", "quadrupole_coupling_size_MHz": 18.5, "highest_NQR_line_MHz": 9.59}}}, "ground_state": {"method": "r²SCAN+rVV10", "program": "dft", "energy_above_hull_meV_per_atom": 0, "magnetic_order": "none"}, "notes_on_the_results": {"notes": ["By Löwdin's projections, Br1's p orbital along the axis of Vzz holds 1.89 electrons, and the two across it 1.78 each on average; Br2's p orbital along the axis of Vzz holds 1.92 electrons, and the two across it 1.78 each on average; Br5's p orbital along the axis of Vzz holds 1.84 electrons, and the two across it 1.78 each on average. These counts move charge from anions to cations, so they compare only between sites with like neighbours, and to about 0.03 electron. In our tests an imbalance of under 0.2 electron followed the gradient poorly.", "At La1, La2, La3, La4, B1, B2 and B3, a coarser mesh of k-points may change the gradient by up to a quarter, or by 0.04 × 10²¹ V/m² where it is small.", "Where the asymmetry is near 1, Vzz's sign and axis say little."]}, "run_times": {"this_property": ["r²SCAN+rVV10 single point with electric field gradients, 2 runs (26 atoms): 29 s (120 k-points) and 40 s (225 k-points) on 16 vCPUs (AMD EPYC).", "r²SCAN+rVV10 single point (26 atoms, 225 k-points): 64 s on 16 vCPUs (AMD EPYC).", "Together these used 35 vCPU-minutes."]}}